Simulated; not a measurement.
{"formula": "Y2Ni3Ru", "space_group": "R-3m", "property": "Bader charges", "method": {"name": "r²SCAN, with Bader's analysis of the density", "program": "our DFT code", "known_error": "In our tests on over 100 crystals, our DFT code's and VASP's mean charges of an element differed by 0.01 e in the median, and by about 0.3 e at most, in perchlorates, where our DFT code's match a calculation with all the electrons."}, "notes": ["A Bader charge is not an oxidation state: in a salt it's usually smaller, and in an alloy it also counts how the atoms share the space.", "Our own script averages the atoms' charges, and gives any maximum of the density on a bond between two like atoms of a non-metal or metalloid to those atoms.", "Electrons between the atoms, as in an electride, count as an atom's unless the density has a maximum there."], "structure": {"cell": {"a": 5.042, "c": 12.816}, "sites": [["Y", "6c", 0, 0, 0.3758], ["Ni", "9d", 0.5, 0, 0.5], ["Ru", "3a", 0, 0, 0]], "relaxed_in": "r²SCAN", "starting_structure": "a calculated one from the Alexandria database"}, "values": {"mean_charges_e": {"Y": 1.51, "Ni": -0.64, "Ru": -1.11}, "mean_basin_volumes_Å3": {"Y": 14.4, "Ni": 15.1, "Ru": 20.0}}, "ground_state": {"method": "r²SCAN", "program": "our DFT code", "energy_above_hull_meV_per_atom": 22, "magnetic_order": "none"}, "run_times": {"this_property": ["Our DFT code, r²SCAN single point with Bader charges (6 atoms, 1,024 k-points): 17 s on 4 vCPUs (AMD EPYC)."]}}